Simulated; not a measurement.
{"formula": "BaAl2Ge2", "space_group": "I4/mmm", "property": "relaxed structure and formation energy", "method": {"name": "r²SCAN", "program": "dft", "known_error": "On alloys and other crystals with few anions or none in our tests, it missed measured formation enthalpies by 0.05 eV per atom and volumes by 1.5% on average. Its competing phases and elements may have used any of our builds. Put on one zero, their energies agreed within 0.13 meV per atom in nine of ten, but about one magnetic run in fifty ended in another state."}, "notes": ["A learned potential took the relaxation's first steps, and DFT finished it. No distortion of lower symmetry was looked for, except any that an order of spins or orbitals brings, so the crystal may be unstable against one.", "The hull is built from a list of measured and predicted phases of these elements, in the same method. Most of those were relaxed by a learned potential and then loosely by DFT, which in a few left the potential's cell as it was.", "The states at the Fermi level are averaged over about 0.1 eV.", "A crystal with this formula and space group has been made, but this one began from another, predicted structure, and needn't have the same arrangement of atoms.", "The formation energy is relative to bcc Ba, fcc Al and diamond Ge."], "values": {"formation_energy_eV_per_atom": -0.388, "energy_above_hull_meV_per_atom": 106, "cohesive_energy_eV_per_atom": 3.78, "band_gap_eV": 0.0, "states_at_fermi_level_per_eV_per_atom": 0.24, "unenhanced_sommerfeld_coefficient_mJ_per_K2_per_mol_of_atoms": 0.57, "density_g_per_cm3": 4.8, "volume_Å3_per_atom": 23.28, "magnetic_order": "none", "dimensions_of_bonding": 3, "is_polar": false, "nearest_neighbours_Å": {"Al–Ge": 2.67, "Ba–Ge": 3.5}, "neighbours": {"Ba": "8 Ge at 3.50 Å and 10 Al (8 at 3.63 and 2 at 3.77 Å)", "Al": "4 Ge at 2.67 Å, 1 Al at 2.70 Å and 5 Ba (4 at 3.63 and 1 at 3.77 Å)", "Ge": "4 Al at 2.67 Å, 4 Ge at 3.37 Å and 4 Ba at 3.50 Å"}, "lowest_mixture_of_other_formulas": [{"formula": "BaGe2", "space_group": "Pnma", "share_of_atoms": 0.6, "formation_energy_eV_per_atom": -0.631, "structure_is_from": "the Materials Project"}, {"formula": "Al", "share_of_atoms": 0.4}], "energy_above_that_mixture_meV_per_atom": -10}, "measured": ["Measured: volume 23.56 Å³/atom (diffraction)."], "structure": {"cell": {"a": 4.768, "c": 10.244}, "sites": [["Ba", "2a", 0, 0, 0], ["Al", "4e", 0, 0, 0.3682], ["Ge", "4d", 0, 0.5, 0.25]], "relaxed_in": "r²SCAN", "before_relaxation": {"source": "a calculated one from the Alexandria database", "space_group": "I4/mmm", "cell": {"a": 4.799, "c": 10.294}, "sites": [["Ba", "2a", 0, 0, 0], ["Al", "4e", 0, 0, 0.369], ["Ge", "4d", 0, 0.5, 0.25]]}}, "notes_on_the_results": {"notes": ["The crystal lies 106 meV per atom above another structure of this formula, a measured one (COD 1532737) in space group Pnma. That structure has a formation energy of −0.495 eV per atom and 24.1 Å³ per atom, and is listed with 20 atoms in its primitive cell. On its own mesh of k-points, that structure's gap is zero in r²SCAN.", "No moments survive from a start with parallel spins."]}, "run_times": {"relaxation_and_ground_state": ["The learned potential PET-MAD, first guess at the structure, which DFT may not use (5 atoms): 12 s on 4 vCPUs (AMD EPYC).", "r²SCAN single point, 4 runs (5 atoms): from 6 s (288 k-points, light settings) to 11 s (864 k-points) on 4 vCPUs (Intel Xeon), summing to 33 s.", "r²SCAN relaxation (5 atoms, 400 k-points, 5 steps): 10 s on 4 vCPUs (AMD EPYC).", "r²SCAN single point with band energies (5 atoms, 400 k-points, bands at 199 k-points): 20 s on 4 vCPUs (AMD EPYC).", "Together these used 5.0 vCPU-minutes."]}}